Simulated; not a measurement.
{"formula": "BaSbF6", "space_group": "C2/m", "property": "Mössbauer parameters", "of": {"nucleus": "121Sb"}, "method": {"name": "r²SCAN", "program": "dft", "known_error": "In our tests its isomer shifts missed 16 measured ones by 0.5 mm/s on average, and its quadrupole couplings missed 83 measured ones of various elements, three of them Sb's, by 10% in the median."}, "notes": ["The parameters are for atoms at rest. Velocities are for the γ ray of 37.13 keV. The coupling is eQVzz, for the ground level's tabulated quadrupole moment Q of −543 mb (Stone, IAEA, INDC(NDS)-0833, 2021).", "The hyperfine field rests on the calculated magnetic order, leaves out its orbital and dipolar parts, and isn't given as a value. At Sb in Pd₂MnSb it was 15% too large (Phys. Rev. C 13, OSTI 7362589).", "The isomer shift is against InSb, from the density at the nucleus by a straight line that is fitted to the measured shifts of 16 sites. In our tests that line put InSb itself at +0.47 mm/s, and not at zero. How well it ranks similar crystals hasn't been tested.", "Spin–orbit coupling is left out, which can move the gradients at and beside Sb. In our tests it moved some heavy elements' by next to nothing, and Bi's in Bi₂Se₃ by over half.", "The gradients are those of the magnetic state, whose order, uneven filling of the orbitals or slight distortion can give a site a gradient or an asymmetry that the structure's symmetry forbids.", "The remaining notes are on the crystal's structure and ground state.", "r²SCAN can choose the wrong magnetic order, or give one to a crystal that really has none."], "caution": "The crystal's structure or ground state is in some doubt; see the notes after the results.", "values": {"sites": {"Sb": {"isomer_shift_mm_per_s": -2.67, "quadrupole_coupling_mm_per_s": -0.02, "Vzz_1e21_V_per_m2": 0.037, "asymmetry": 0.14, "Vzz_axis": "at 46° to its shortest bond (to F)", "contact_hyperfine_field_T": null}}}, "structure": {"cell": {"a": 11.282, "b": 6.553, "c": 6.517, "beta": 125.19}, "sites": [["Ba", "2a", 0, 0, 0], ["Sb", "2d", 0, 0.5, 0.5], ["F", "4i", 0.2805, 0, 0.2466], ["F", "8j", 0.0171, 0.2802, 0.2975]], "relaxed_in": "r²SCAN", "starting_structure": "a calculated one from the Alexandria database"}, "ground_state": {"method": "r²SCAN", "program": "dft", "energy_above_hull_meV_per_atom": 193, "magnetic_order": "antiferromagnetic"}, "notes_on_the_results": {"notes": ["At Sb the calculation gives a contact hyperfine field of size 963.6 T.", "By Löwdin's projections, Sb's valence shell holds 1.44 s and 1.37 p electrons, of which the p orbital along the axis of Vzz holds 0.46 electrons, and the two across it 0.46 each on average. These counts move charge from anions to cations, so they compare only between sites with like neighbours, and to about 0.03 electron. In our tests an imbalance of under 0.2 electron followed the gradient poorly. In a few test crystals an s electron was worth about −19 mm/s of shift, and a p electron +1.", "The remaining notes are on the crystal's structure and ground state.", "Where a spin is spread over several atoms, as here, the gap in r²SCAN was typically about half of HSE06's in our tests.", "By the formula's charges, its Sb has a partly filled s shell, so in the real crystal those ions may split into two valences, and have no moments. In our tests the lowest forms of BaBiO₃, SrBiO₃ and BiO₂ had two Bi sites and no moments."]}, "run_times": {"this_property": ["r²SCAN single point with electric field gradients (16 atoms, 108 k-points, spin-polarised): 22 s on 16 vCPUs (AMD EPYC).", "r²SCAN single point (16 atoms, 108 k-points, spin-polarised): 24 s on 16 vCPUs (AMD EPYC).", "Together these used 12 vCPU-minutes."]}}